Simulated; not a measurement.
{"formula": "YTa2Fe3", "space_group": "P4/mmm", "property": "Bader charges", "method": {"name": "r²SCAN, with Bader's analysis of the density", "program": "our DFT code", "known_error": "In our tests on over 100 crystals, our DFT code's and VASP's mean charges of an element differed by 0.01 e in the median, and by about 0.3 e at most, in perchlorates, where our DFT code's match a calculation with all the electrons."}, "notes": ["Sites are numbered by element in the order of the structure's list, and are given only where an element's atoms differ by 0.05 e or more.", "A Bader charge is not an oxidation state: in a salt it's usually smaller, and in an alloy it also counts how the atoms share the space.", "Our own script averages the atoms' charges, and gives any maximum of the density on a bond between two like atoms of a non-metal or metalloid to those atoms.", "Electrons between the atoms, as in an electride, count as an atom's unless the density has a maximum there.", "The values leave out spin–orbit coupling.", "The remaining notes are on the crystal's structure and ground state.", "r²SCAN puts the magnetic metals Cr, Fe and Co too low in energy beside many of their compounds, so one that has been made can seem unstable, most of all where that element is among its competing phases.", "r²SCAN can give a metal moments that are too large, or that the real one lacks, and can choose the wrong order."], "caution": "The crystal's structure or ground state is in some doubt; see the notes after the results.", "structure": {"cell": {"a": 3.106, "c": 9.802}, "sites": [["Y", "1a", 0, 0, 0], ["Ta", "2g", 0, 0, 0.3425], ["Fe", "1d", 0.5, 0.5, 0.5], ["Fe", "2h", 0.5, 0.5, 0.2091]], "relaxed_in": "r²SCAN", "starting_structure": "a guess, made by putting other elements into a known structure and scaling its cell"}, "values": {"mean_charges_e": {"Y": 1.32, "Ta": 0.84, "Fe": -1.0}, "charges_of_unlike_sites_e": {"Fe1": -0.74, "Fe2": -1.13}, "mean_basin_volumes_Å3": {"Y": 15.7, "Ta": 14.8, "Fe": 16.4}}, "ground_state": {"method": "r²SCAN", "program": "our DFT code", "energy_above_hull_meV_per_atom": 140, "magnetic_order": "ferrimagnetic", "kind_of_order_is_decided_in_this_method": false}, "notes_on_the_results": {"notes": ["The remaining notes are on the crystal's structure and ground state.", "The magnetic order is undecided, since the lowest states are too close to rank with confidence."]}, "run_times": {"this_property": ["Our DFT code, r²SCAN single point with Bader charges (6 atoms, 1,024 k-points, spin-polarised): 79 s on 4 vCPUs (AMD EPYC)."]}}